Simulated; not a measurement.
{"formula": "Ti3MoN4", "space_group": "Pm-3m", "property": "electric field gradients and quadrupole couplings", "method": {"name": "r²SCAN", "program": "dft", "known_error": "In our tests on 74 crystals, 83 quadrupole couplings of various elements lay typically 10% from the measured ones, and within 25% four times in five, though small ones can be far off."}, "notes": ["The gradients are for atoms at rest. Vzz is the tensor's principal value of largest size. A coupling is the size of eQVzz/h, for the isotope's tabulated quadrupole moment Q (Stone, IAEA, INDC(NDS)-0833, 2021). A site's number counts its element's sites in the structure's order."], "caution": "Some of these results are doubtful; see the notes after them.", "structure": {"cell": {"a": 4.254}, "sites": [["Ti", "3c", 0, 0.5, 0.5], ["Mo", "1a", 0, 0, 0], ["N", "1b", 0.5, 0.5, 0.5], ["N", "3d", 0.5, 0, 0]], "relaxed_in": "r²SCAN", "starting_structure": "an ordered model of a disordered alloy, made by putting other elements into a structure from the Materials Project or the Crystallography Open Database and relaxing it with the learned potential PET-OMat"}, "values": {"sites": {"Ti": {"Vzz_1e21_V_per_m2": -1.07, "asymmetry": 0.0, "isotope": "49Ti", "quadrupole_coupling_size_MHz": 6.41, "highest_NQR_line_MHz": 1.37}, "Mo": {"Vzz_1e21_V_per_m2": 0.0}, "N1": {"Vzz_1e21_V_per_m2": 0.0}, "N2": {"Vzz_1e21_V_per_m2": 0.98, "asymmetry": 0.0, "Vzz_axis": "along ⟨100⟩ (towards a neighbouring Mo)", "isotope": "14N", "quadrupole_coupling_size_MHz": 0.483, "highest_NQR_line_MHz": 0.362}}}, "ground_state": {"method": "r²SCAN", "program": "dft", "energy_above_hull_meV_per_atom": 95, "magnetic_order": "none"}, "notes_on_the_results": {"notes": ["By Löwdin's projections, N2's p orbital along the axis of Vzz holds 1.40 electrons, and the two across it 1.44 each on average. These counts move charge from anions to cations, so they compare only between sites with like neighbours, and to about 0.03 electron. In our tests an imbalance of under 0.2 electron followed the gradient poorly.", "At Ti, a coarser mesh of k-points may change the gradient by up to a quarter, or by 0.04 × 10²¹ V/m² where it is small."]}, "run_times": {"this_property": ["r²SCAN single point with electric field gradients, 2 runs (8 atoms): 7 s (2,916 k-points) and 11 s (5,324 k-points) on 4 vCPUs (AMD EPYC).", "r²SCAN single point (8 atoms, 1,024 k-points): 6 s on 4 vCPUs (AMD EPYC).", "Together these used 96 vCPU-seconds."]}}